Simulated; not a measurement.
{"formula": "K2NpPuSe4", "space_group": "P2/m", "property": "effective masses", "method": {"name": "r²SCAN+rVV10 without spin–orbit coupling or phonons, as the bare bands' conductivity masses, averaged over each edge's carriers at 300 K", "program": "The DFT code and BoltzTraP2 26.3.1", "known_error": "We have no test on magnets or on bands as narrow as its electrons', whose masses depend strongly on the functional, and whose real carriers often hop as small polarons."}, "notes": ["A carrier's mass is the harmonic mean over directions.", "The distance to the next band is the least at one k-point, among the states within 0.1 eV of the edge.", "A density-of-states mass is that of one band with both spins which would hold as many carriers.", "The moments are held in their order, which a real crystal may have lost at 300 K. Another order, even of nearly the same energy, can halve or double a heavy mass.", "Values are capped at 50 mₑ. A heavier mass is only rough, and the interpolation's noise can make it far too light.", "In reality an actinide's 5f bands are much changed by spin–orbit coupling and by correlation, which are left out, so the figures for any edge that is made of them are only a rough guide.", "Coordinates of k are in the reciprocal axes of the conventional cell.", "The remaining notes are on the crystal's structure and ground state.", "A partly filled 5f shell has several states in r²SCAN, and a calculation can end in one that is up to 0.1 eV per atom above the lowest, with another gap and another ranking of the magnetic orders.", "The ground state's moments on neptunium and plutonium are the spins alone, without the orbital moments that spin–orbit coupling brings. The real moments on neptunium and plutonium, and their order, may be quite different, or they may vanish.", "r²SCAN puts the filled 5f levels of neptunium and plutonium too high and the empty ones too low, so the real gap may be much wider than r²SCAN's.", "r²SCAN+rVV10 can choose the wrong magnetic order, or give one to a crystal that really has none."], "caution": "Some of these results are doubtful; see the notes after them.", "values": {"electron_mass_mₑ": 9.5, "electron_masses_by_direction_mₑ": {"along b": 3.5, "at 2° from a": 42, "at 2° from the normal to the ab plane": "over 50"}, "electron_density_of_states_mass_mₑ": 7.4, "effective_density_of_conduction_states_at_300_K_per_cm3": 5e+20, "conduction_bottom_at": "zone-boundary point k = (0, 0.5, 0.5)", "distance_to_the_next_conduction_band_of_its_spin_eV": 0.09, "distance_to_the_conduction_bottom_of_the_other_spin_eV": 1.02, "hole_mass_mₑ": 0.9, "hole_masses_by_direction_mₑ": {"along b": 0.34, "at 5° from a": 3.1, "at 5° from the normal to the ab plane": 21}, "hole_density_of_states_mass_mₑ": 1.2, "effective_density_of_valence_states_at_300_K_per_cm3": 3.2e+19, "valence_top_at": "Γ", "distance_to_the_next_valence_band_of_its_spin_eV": 0.31, "distance_to_the_valence_top_of_the_other_spin_eV": 1.75}, "structure": {"cell": {"a": 7.416, "b": 4.319, "c": 7.928, "beta": 108.34}, "sites": [["K", "1a", 0, 0, 0], ["K", "1e", 0.5, 0.5, 0], ["Np", "1f", 0, 0.5, 0.5], ["Pu", "1g", 0.5, 0, 0.5], ["Se", "2m", 0.2377, 0, 0.7115], ["Se", "2n", 0.2636, 0.5, 0.2892]], "relaxed_in": "r²SCAN+rVV10", "starting_structure": "a calculated one from the Alexandria database"}, "ground_state": {"method": "r²SCAN+rVV10", "program": "dft", "energy_above_hull_meV_per_atom": 0, "magnetic_order": "ferromagnetic"}, "notes_on_the_results": {"notes": ["Electrons, whose edge lies at the zone-boundary point k = (0, 0.5, 0.5): 3.51 mₑ along b, 42.4 at 2° from a and 180 at 2° from the normal to the ab plane, with a harmonic mean of 9.55. Their density-of-states mass, that of one band with both spins which would hold as many carriers as all their valleys do, is 7.39 mₑ. At the edge's own wavevector, the next band of its spin lies 0.11 eV higher. Among the states within 0.1 eV of the edge, that vertical distance falls to about 0.09 eV. The other spin's edge lies about 1.02 eV higher.", "HSE06 puts the conduction bottom at zone-boundary point k = (0.5, 0.5, −0.5), so the electrons' masses may differ from these.", "The gap of these bands, 0.29 eV, is well under HSE06's, 1.54, so their edges may be other states than the real ones, or have other shapes."]}, "run_times": {"this_property": ["r²SCAN+rVV10 single point with band energies, 5 runs (8 atoms, 192 k-points, spin-polarised): from 3.9 min (bands at 254 k-points) to 5.7 min (bands at 72 k-points) on 16 vCPUs, summing to 24 min.", "BoltzTraP2, band interpolation and Boltzmann transport (8 atoms, 7 bands, 581 irreducible k-points): 6 s on 4 vCPUs (AMD EPYC).", "Together these used 6.3 vCPU-hours."]}}